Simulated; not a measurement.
{"formula": "AgScTe2", "space_group": "P-3m1", "property": "Seebeck coefficient against doping and temperature", "of": {"carriers": "holes"}, "method": {"name": "Boltzmann equation at a constant relaxation time, on HSE06's bands with spin–orbit coupling, as our own script fitted them to its levels and r²SCAN's", "program": "The DFT code and BoltzTraP2 26.3.1", "known_error": "In our tests on 16 doped crystals with gaps under 1 eV in r²SCAN, it missed 66 measured coefficients by 20 μV/K in the median, and nine in ten by under 70."}, "notes": ["BoltzTraP2 interpolated the bands from 239 k-points that symmetry leaves distinct, and misses further points near the edges by about 2 meV.", "The undoped values hang on the gap, and the coefficient above all on the assumption that electrons and holes have the same relaxation time. At 300 K they hold only for a perfect crystal, since a real one's defects can outnumber so few carriers. At 300 K the coefficient can be tens of μV/K off, since the sums count no state over 18 kT from the Fermi level.", "Each mass is that of one parabolic band with as many holes and the same conductivity or Seebeck coefficient. Those are of the holes alone, and count the undoped crystal's own among them.", "The values without an axis are for grains of all orientations side by side.", "While one sign of carrier conducts, the coefficient depends on how the relaxation time changes with energy, and not on its length. The second set of values has scattering in proportion to the density of states, which in doped crystals missed measurements by more, nearly always falling short, and sometimes had the wrong sign.", "Doping only moves the Fermi level in the static crystal's bands, which is crude at 10²¹ per cm³. Phonon drag and polarons are left out, and whether the crystal can be so doped or so heated isn't calculated.", "The remaining notes are on the crystal's structure and ground state.", "r²SCAN+rVV10 puts Cu's and Ag's filled d levels too high, so such a compound's gap is typically 0.6 to 1.1 eV too narrow, and can close.", "With spin–orbit coupling a gap in r²SCAN+rVV10 is usually too narrow, so it needn't be nearer the real one than the gap without."], "caution": "Some of these results are doubtful; see the notes after them.", "values": {"net_doping_per_cm3": [1e+18, 1e+19, 1e+20, 1e+21], "seebeck_coefficient_microvolt_per_K": {"300 K": [298, 126, 36, null], "600 K": [367, 205, 81, null], "900 K": [157, 249, 138, null]}, "seebeck_coefficient_with_scattering_by_density_of_states_microvolt_per_K": {"300 K": [243, 82, 7, null], "600 K": [326, 146, 19, null], "900 K": [280, 190, 41, null]}, "seebeck_coefficient_by_axis_microvolt_per_K": {"a": {"300 K": [297, 125, 35, null], "600 K": [367, 204, 76, null], "900 K": [155, 244, 126, null]}, "c": {"300 K": [301, 128, 39, null], "600 K": [366, 214, 112, null], "900 K": [172, 286, 205, null]}}, "conductivity_over_relaxation_time_1e18_per_ohm_m_s": {"300 K": [0.14, 1.3, 9.5, null], "600 K": [0.14, 1.2, 9.1, null], "900 K": [0.42, 1.1, 8.3, null]}, "conductivity_over_relaxation_time_by_axis_1e18_per_ohm_m_s": {"a": {"300 K": [0.19, 1.8, 13, null], "600 K": [0.18, 1.6, 12, null], "900 K": [0.55, 1.5, 11, null]}, "c": {"300 K": [0.046, 0.44, 3.4, null], "600 K": [0.045, 0.41, 3.4, null], "900 K": [0.16, 0.42, 3.7, null]}}, "undoped_seebeck_coefficient_microvolt_per_K": {"300 K": 398, "600 K": 172, "900 K": 98}, "undoped_seebeck_coefficient_with_scattering_by_density_of_states_microvolt_per_K": {"300 K": 853, "600 K": 434, "900 K": 291}, "undoped_seebeck_coefficient_by_axis_microvolt_per_K": {"a": {"300 K": 424, "600 K": 183, "900 K": 97}, "c": {"300 K": 209, "600 K": 96, "900 K": 108}}, "undoped_conductivity_over_relaxation_time_1e18_per_ohm_m_s": {"300 K": 9.7e-05, "600 K": 0.04, "900 K": 0.38}, "undoped_conductivity_over_relaxation_time_by_axis_1e18_per_ohm_m_s": {"a": {"300 K": 0.00013, "600 K": 0.053, "900 K": 0.5}, "c": {"300 K": 3.5e-05, "600 K": 0.015, "900 K": 0.14}}, "undoped_carriers_of_each_sign_per_cm3": {"300 K": 500000000000000.0, "600 K": 2.3e+17, "900 K": 2.5e+18}, "fermi_level_below_the_valence_band_top_eV": {"300 K": [-0.02, 0.07, 0.29, null], "600 K": [-0.1, 0.03, 0.27, null], "900 K": [-0.13, -0.02, 0.23, null]}, "conductivity_mass_in_electron_masses": {"300 K": [0.2, 0.21, 0.3, null], "600 K": [0.22, 0.23, 0.31, null], "900 K": [0.26, 0.27, 0.34, null]}, "seebeck_mass_in_electron_masses": {"300 K": [0.22, 0.22, 0.26, null], "600 K": [0.23, 0.23, 0.3, null], "900 K": [0.27, 0.27, 0.39, null]}, "highest_power_factor_over_relaxation_time_1e10_W_per_m_K2_s": {"300 K": 7.3, "600 K": 24, "900 K": 47}, "doping_at_that_power_factor_per_cm3": {"300 K": 4e+20, "600 K": 5e+20, "900 K": 7e+20}, "seebeck_coefficient_at_that_power_factor_microvolt_per_K": {"300 K": 54, "600 K": 90, "900 K": 116}, "with_a_coefficient_of_at_least_100_microvolt_per_K": {"highest_power_factor_over_relaxation_time_1e10_W_per_m_K2_s": {"300 K": 2.1, "600 K": 5.8}, "doping_at_that_power_factor_per_cm3": {"300 K": 8e+18, "600 K": 3e+19}, "seebeck_coefficient_at_that_power_factor_microvolt_per_K": {"300 K": 138, "600 K": 130}}, "gap_of_these_bands_eV": 0.52}, "structure": {"cell": {"a": 4.185, "c": 6.857}, "sites": [["Ag", "1a", 0, 0, 0], ["Sc", "1b", 0, 0, 0.5], ["Te", "2d", "1/3", "2/3", 0.2563]], "relaxed_in": "r²SCAN+rVV10", "starting_structure": "a calculated one from the Alexandria database"}, "ground_state": {"method": "r²SCAN+rVV10", "program": "dft", "energy_above_hull_meV_per_atom": 4, "magnetic_order": "none"}, "notes_on_the_results": {"notes": ["The bands are r²SCAN's, corrected by a fit to HSE06's own levels at 49 k-points. Near the edges the fit misses a point that is left out of it by about 2 meV, on average.", "The bands have a gap of 0.52 eV, against a gap of 0.15 eV in r²SCAN with spin–orbit coupling.", "Within 0.3 eV of their top, the valence bands have maxima at A (one valley). Valleys with a barrier of under 15 meV between them count as one.", "The undoped crystal's own electrons and holes change the coefficient by 10 μV/K or more up to 10¹⁸ per cm³ at 600 K and up to 10¹⁹ at 900 K, and the second set's often at heavier doping and lower temperature too. Those values hang on the gap, and on giving electrons and holes the same relaxation time.", "A null Seebeck coefficient at one doping is where the Fermi level would lie over 0.5 eV beyond the gap, which wasn't calculated.", "The highest power factor is sought among the dopings of 10¹⁷ to 10²¹ per cm³ that give the coefficient the carriers' own sign, and leave the Fermi level within 0.5 eV of the gap. At 300, 600 and 900 K it is still rising at one of those limits. At 300 and 600 K its coefficient is under 100 μV/K in size, so the carriers' own conduction of heat would leave a poor thermoelectric."]}, "run_times": {"this_property": ["r²SCAN single point, 2 runs (4 atoms): 6 s (144 k-points) and 7 s (450 k-points) on 4 vCPUs (AMD EPYC).", "r²SCAN single point with band energies, 3 runs (4 atoms, 288 k-points): from 6 s (bands at 15 k-points) to 11 s (bands at 174 k-points) on 4 vCPUs (AMD EPYC), summing to 24 s.", "r²SCAN+SOC single point with band energies, 3 runs (4 atoms, 240 k-points): from 8 s (bands at 56 k-points) to 11 s (bands at 116 k-points) on 16 vCPUs (AMD EPYC), summing to 27 s.", "r²SCAN+SOC single point with band energies, 3 runs (4 atoms, 240 k-points): from 11 s (bands at 12 k-points) to 16 s (bands at 32 k-points) on 4 vCPUs (AMD EPYC), summing to 41 s.", "Gaussian-process model of a hybrid's correction to the bands, 3 runs: 1 s each on 4 vCPUs (AMD EPYC), summing to 3 s.", "HSE06+SOC single point with band energies, 2 runs (4 atoms, 75 k-points, light settings): 53 s (bands at 16 k-points) and 66 s (bands at 21 k-points) on 16 vCPUs (AMD EPYC).", "BoltzTraP2, band interpolation and Boltzmann transport (4 atoms, 5 bands, 239 irreducible k-points): 7 s on 4 vCPUs (AMD EPYC).", "BoltzTraP2, band interpolation and search for valleys (4 atoms, 5 bands, 239 irreducible k-points): 5 s on 4 vCPUs (AMD EPYC).", "Together these used 45 vCPU-minutes."]}}